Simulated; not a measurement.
{"formula": "Y3Mg2RhIr2Sn", "space_group": "Amm2", "property": "Mössbauer parameters", "of": {"nucleus": "193Ir"}, "method": {"name": "r²SCAN", "program": "dft", "known_error": "These runs use's own PAW data, which differ from the ground state's."}, "notes": ["Spin–orbit coupling is left out, which can move the gradients at and beside Ir and Sn. In our tests it moved some heavy elements' by next to nothing, and Bi's in Bi₂Se₃ by over half.", "Where the asymmetry is near 1, the signs and Vzz's axis say little."], "structure": {"cell": {"a": 4.01, "b": 12.654, "c": 7.368}, "sites": [["Y", "2a", 0, 0, 0], ["Y", "4d", 0, 0.2042, 0.3754], ["Mg", "4e", 0.5, 0.1231, 0.7088], ["Rh", "2a", 0, 0, 0.5767], ["Ir", "4e", 0.5, 0.1664, 0.0827], ["Sn", "2b", 0.5, 0, 0.3364]], "relaxed_in": "r²SCAN", "starting_structure": "a calculated one from the Open Quantum Materials Database"}, "values": {"sites": {"Ir": {"isomer_shift_mm_per_s": 1.85, "quadrupole_splitting_mm_per_s": -3.97, "Vzz_1e21_V_per_m2": -23.2, "asymmetry": 0.83, "Vzz_axis": "towards a neighbouring Sn"}}}, "ground_state": {"method": "r²SCAN", "program": "dft", "energy_above_hull_meV_per_atom": 37, "magnetic_order": "none"}, "notes_on_the_results": {"notes": ["The parameters are for atoms at rest. Velocities are for the γ ray of 73 keV. The splitting has the sign of eQVzz, for the ground level's tabulated quadrupole moment Q of +751 mb (Stone, IAEA, INDC(NDS)-0833, 2021).", "By Löwdin's projections in the DFT code, Ir's d orbitals hold 8.34 electrons, and dxy + dx²−y² − (dxz + dyz)/2 − dz² is +0.07, with z along the axis of Vzz. These counts move charge from anions to cations, so they compare only between sites with like neighbours, and to about 0.03 electron. A positive imbalance makes Vzz more positive, but uneven p orbitals, which aren't counted, often outweigh it.", "The isomer shift is against Ir metal, from the density at the nucleus by a straight line that is fitted to the measured shifts of 7 sites. So few sites make the known error itself unsure, and five of them are complex ions, which we calculated in salts of our own choice."]}, "run_times": {"this_property": ["r²SCAN single point with electric field gradients (9 atoms, 2,112 k-points): 3.0 min on 4 vCPUs (Intel Xeon).", "r²SCAN single point with electric field gradients on a coarser k-mesh as a check (9 atoms, 1,056 k-points): 2.5 min on 4 vCPUs (Intel Xeon).", "r²SCAN single point (9 atoms, 480 k-points): 49 s on 4 vCPUs (AMD EPYC).", "Together these used 25 vCPU-minutes."]}}